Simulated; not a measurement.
{"formula": "C14H18BrNO3S", "space_group": "P-1", "property": "effective masses", "method": {"name": "r²SCAN+rVV10 without spin–orbit coupling or phonons, as the bare bands' conductivity masses, averaged over each edge's carriers at 300 K", "program": "The DFT code and BoltzTraP2 26.3.1"}, "notes": ["A carrier's mass is the harmonic mean over directions.", "The distance to the next band is the least at one k-point, among the states within 0.1 eV of the edge.", "A density-of-states mass gives the effective density of states at 300 K, and can lie under the conductivity mass where a band isn't parabolic.", "Values are capped at 50 mₑ. A heavier mass is only rough, and the interpolation's noise can make it far too light.", "Coordinates of k are in the reciprocal axes of the conventional cell.", "The remaining notes are on the crystal's structure and ground state.", "In a crystal of molecules, the gap in r²SCAN+rVV10 was typically 35 to 45% narrower than by G₀W₀ in our tests."], "caution": "Some of these results are doubtful; see the notes after them.", "structure": {"cell": {"a": 7.384, "b": 9.741, "c": 10.391, "alpha": 78.21, "beta": 88.72, "gamma": 74.12}, "sites": [["C", "2i", 0.0727, 0.1022, 0.0914], ["C", "2i", 0.0626, 0.6508, 0.0233], ["C", "2i", 0.0903, 0.2243, 0.9999], ["C", "2i", 0.0919, 0.8962, 0.8412], ["C", "2i", 0.1412, 0.6818, 0.513], ["C", "2i", 0.1564, 0.5805, 0.6466], ["C", "2i", 0.2277, 0.6462, 0.9561], ["C", "2i", 0.235, 0.6039, 0.4061], ["C", "2i", 0.238, 0.7928, 0.5449], ["C", "2i", 0.2414, 0.7693, 0.8651], ["C", "2i", 0.2657, 0.2185, 0.924], ["C", "2i", 0.2829, 0.7058, 0.287], ["C", "2i", 0.3101, 0.8808, 0.4273], ["C", "2i", 0.4082, 0.7901, 0.33], ["H", "2i", 0.0539, 0.5554, 0.0956], ["H", "2i", 0.058, 0.6304, 0.7155], ["H", "2i", 0.106, 0.9919, 0.7718], ["H", "2i", 0.1425, 0.4728, 0.6424], ["H", "2i", 0.139, 0.8662, 0.5976], ["H", "2i", 0.1484, 0.5389, 0.3791], ["H", "2i", 0.1895, 0.0039, 0.1091], ["H", "2i", 0.1531, 0.7812, 0.2376], ["H", "2i", 0.1884, 0.9665, 0.3782], ["H", "2i", 0.2534, 0.1805, 0.8332], ["H", "2i", 0.2917, 0.3256, 0.8965], ["H", "2i", 0.3444, 0.5485, 0.9751], ["H", "2i", 0.3661, 0.5256, 0.4499], ["H", "2i", 0.3532, 0.6413, 0.2167], ["H", "2i", 0.3887, 0.1429, 0.9805], ["H", "2i", 0.4015, 0.9373, 0.4625], ["H", "2i", 0.4476, 0.8627, 0.2464], ["H", "2i", 0.4608, 0.2875, 0.625], ["O", "2i", 0.3484, 0.5583, 0.6863], ["O", "2i", 0.4021, 0.3513, 0.1618], ["O", "2i", 0.4561, 0.9036, 0.7149], ["N", "2i", 0.3949, 0.6953, 0.6363], ["S", "2i", 0.4409, 0.7592, 0.769], ["Br", "2i", 0.1255, 0.2173, 0.5379]], "relaxed_in": "r²SCAN+rVV10", "starting_structure": "a measured one from the Crystallography Open Database"}, "values": {"electron_mass_mₑ": 10, "electron_masses_by_direction_mₑ": {"at 16° from [110]": 6.1, "at 5° from [1−10]": 8.7, "at 5° from the normal to the ab plane": "over 50"}, "electron_density_of_states_mass_mₑ": 8.9, "effective_density_of_conduction_states_at_300_K_per_cm3": 6.6e+20, "conduction_bottom_at": "near k = (0.07, 0.44, −0.34)", "distance_to_the_next_conduction_band_eV": 0.0, "hole_mass_mₑ": "over 50", "hole_masses_by_direction_mₑ": {"at 17° from c": 36, "at 20° from the normal to the ac plane": "over 50", "at 23° from [110]": "over 50"}, "hole_density_of_states_mass_mₑ": 18, "effective_density_of_valence_states_at_300_K_per_cm3": 1.9e+21, "valence_top_at": "zone-boundary point k = (0.5, 0, 0)", "distance_to_the_next_valence_band_eV": 0.0}, "ground_state": {"method": "r²SCAN+rVV10", "program": "dft", "energy_above_hull_meV_per_atom": 250, "magnetic_order": "none"}, "notes_on_the_results": {"notes": ["Electrons, whose edge lies at a point near k = (0.07, 0.44, −0.34): 6.06 mₑ at 16° from [110], 8.65 at 5° from [1−10] and 62 at 5° from the normal to the ab plane, with a harmonic mean of 10.1. Their density-of-states mass, with all bands and valleys, is 8.87 mₑ. At the edge's own wavevector, the next band lies 0.07 eV higher. Among the states within 0.1 eV of the edge, that vertical distance falls to zero.", "Holes, whose edge lies at the zone-boundary point k = (0.5, 0, 0): 36.1 mₑ at 17° from c, 130 at 20° from the normal to the ac plane and 140 at 23° from [110], with a harmonic mean of 71. Their density-of-states mass, with all bands and valleys, is 17.9 mₑ. At the edge's own wavevector, the next band lies 0.06 eV lower. Among the states within 0.1 eV of the edge, that vertical distance falls to zero.", "HSE06 puts the conduction bottom near k = (0.11, 0.47, −0.29), so the electrons' masses may differ from these.", "HSE06 puts the valence top near k = (0.11, 0.47, −0.29), so the holes' masses may differ from these.", "The remaining notes are on the crystal's structure and ground state.", "Its volume ends 5% smaller than in the measured structure from which it began. The calculation leaves out thermal and zero-point expansion."], "on_the_method": {"known_error": "We have no test on crystals of molecules or on bands as narrow as its electrons' and holes', whose masses depend strongly on the functional, and whose real carriers often hop as small polarons."}}, "run_times": {"this_property": ["r²SCAN+rVV10 single point with band energies, 6 runs (76 atoms, 18 k-points): from 20 s (bands at 1 k-point) to 1.7 min (bands at 320 k-points) on 16 vCPUs, summing to 5.2 min.", "BoltzTraP2, band interpolation and Boltzmann transport (76 atoms, 5 bands, 361 irreducible k-points): 3 s on 4 vCPUs (AMD EPYC).", "Together these used 84 vCPU-minutes."]}}